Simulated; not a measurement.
{"material": "amorphous Ba₃₁Ti₁₀Te₅₉ oxide", "family": "optical oxide films and glasses", "design": {"base": "Te", "second": "Ti", "second_percent": 10, "third": "Ba", "third_percent": 31, "fourth": null, "fourth_percent": 0}, "nominal_atomic_percent": {"Ba": 11.52, "O": 62.83, "Te": 21.93, "Ti": 3.72}, "method": "One cell of this glass, which learned potentials quenched from the melt and DFT then relaxed. One cell's values scatter about the glass's. Springs kept the hot anions from pairing. So fast a quench leaves more disorder than a real glass has, and the composition may really crystallise or unmix. VASP then calculated the cells in r²SCAN+rVV10 at one k-point, without spin. A cell counts as relaxed if no force is over 0.15 eV/Å. A learned potential proposes how the ions follow a strain or a field, and directions in which it slides are pinned. That can leave one cell's modulus a fifth too high. The moduli are Voigt's averages, an upper bound. Neighbours are counted within 1.32 times the cation's usual distance to its three nearest anions, and their means are over the cations. The mean bond length averages each kind of bond's median. The formation energy is from the elements' crystals and molecules, whose runs had their own cutoff and k-meshes, with no correction. The electrons' responses are plain r²SCAN's. The spectrum is of independent electrons on a finer mesh, with the empty bands raised by HSE06's shift. Tauc's line is fitted where α is 30,000 to 200,000 per cm, and no gap is given where it ends well below the cells' lowest transitions. The index is at 633 nm, from ε∞ in a finite field, with that spectrum's dispersion.", "check_against_measurements": {"summary": "Against measurements on dense films and bulk glasses of oxides and oxynitrides, this method's mean error, and its root-mean-square error in a change, were: density 1% low and 5% (45 cases); Young's modulus 18% low and 21% (29 cases); index 1% high and 3% (34 cases); dielectric constant κ 3% low and 37% (76 cases); Tauc gap 13% low and 23% (31 cases, and 1 with no value). Over amorphous materials of all sorts, they were 1% high and 2% for 50 bond lengths, and 1% high and 13% for 53 coordination numbers. No formation energy or thermal conductivity was compared.", "properties": {"density": {"bar": "met", "least_change_taken_as_resolved": "12%"}, "Young's modulus": {"bar": "missed, with an error in a change of 21% (23% among films), against a bar of 11% and 64% for predicting no change", "least_change_taken_as_resolved": "26%"}, "refractive index": {"bar": "missed, with an error in a change of 4.1% among films, against a bar of 3.5% and 19% for predicting no change", "least_change_taken_as_resolved": "7%"}, "dielectric constant κ": {"bar": "missed, with an error in a change of 37% (45% among films), against a bar of 15% and 90% for predicting no change", "least_change_taken_as_resolved": "57%"}, "Tauc gap": {"bar": "missed, with an error in a change of 23%, against a bar of 9% and 39% for predicting no change", "least_change_taken_as_resolved": "26%"}, "mean bond length": {"bar": "missed, with an error in a change of 2.7% among films, against a bar of 2% and 22% for predicting no change", "least_change_taken_as_resolved": "4%"}, "mean coordination number": {"bar": "missed, with an error in a change of 13% (15% among films), against a bar of 10% and 69% for predicting no change", "least_change_taken_as_resolved": "17%"}}}, "atoms_in_the_cell": {"Ba": 11, "O": 63, "Te": 22, "Ti": 4}, "density_g_per_cm3": 5.151, "youngs_modulus_gpa": 36.052, "mean_coordination": 5.162, "mean_bond_length_angstrom": 2.325, "formation_energy_ev_per_atom": -1.938, "static_dielectric_constant": 16.1, "refractive_index": 1.984, "tauc_gap_ev": 3.927, "bulk_modulus_gpa": 34.584, "shear_modulus_gpa": 13.592, "electronic_dielectric_constant": 3.758, "hse06_gap_between_levels_at_gamma_ev": 4.025, "failures": [], "structure_from_the_learned_potential": {"cubic_cell_side_angstrom": 12.052, "positions_angstrom": {"Ba": [[9.261, 2.643, 7.702], [0.362, 5.913, 6.06], [4.895, 9.312, 2.767], [7.29, 4.665, 10.505], [6.406, 9.342, 10.732], [9.353, 10.329, 8.31], [2.207, 9.637, 6.088], [0.531, 11.9, 3.2], [3.71, 6.882, 8.507], [7.918, 6.657, 1.927], [0.372, 0.494, 8.284]], "O": [[8.339, 6.812, 6.296], [11.017, 10.505, 11.2], [3.161, 0.388, 3.744], [1.363, 0.204, 5.709], [5.396, 3.063, 5.837], [5.426, 11.92, 10.488], [5.085, 9.259, 5.722], [3.792, 8.748, 10.414], [1.847, 5.175, 3.977], [9.3, 3.89, 0.959], [1.043, 1.696, 10.549], [6.055, 5.171, 0.71], [3.527, 4.927, 10.614], [9.671, 0.203, 6.586], [1.403, 7.755, 7.628], [6.707, 7.541, 4.159], [4.661, 4.395, 8.117], [2.051, 4.644, 8.296], [2.261, 9.613, 3.422], [4.089, 11.991, 6.275], [8.895, 8.978, 0.138], [9.959, 6.605, 4.084], [7.847, 8.131, 8.622], [8.704, 1.472, 2.139], [5.482, 2.757, 10.07], [1.465, 1.66, 1.385], [1.063, 2.497, 4.002], [7.608, 9.581, 6.191], [9.365, 6.23, 11.674], [5.645, 6.502, 6.666], [10.424, 10.782, 4.298], [2.907, 7.048, 5.535], [9.607, 8.749, 2.584], [4.487, 11.569, 1.505], [5.83, 10.924, 7.917], [10.369, 8.239, 9.793], [0.192, 9.735, 1.59], [5.839, 7.93, 0.821], [11.663, 5.932, 8.733], [12.002, 8.481, 4.332], [3.644, 1.883, 11.63], [10.415, 1.469, 4.245], [7.248, 10.24, 2.04], [10.051, 3.816, 10.326], [5.69, 6.733, 10.462], [2.563, 8.56, 0.79], [10.524, 7.87, 7.307], [2.718, 1.597, 7.595], [8.257, 11.5, 11.732], [7.884, 1.932, 5.447], [11.817, 3.123, 8.001], [8.992, 3.976, 3.595], [2.891, 11.079, 8.678], [7.728, 1.899, 10.742], [5.818, 0.921, 3.872], [0.958, 8.295, 10.411], [7.182, 4.688, 5.199], [12.012, 9.983, 8.095], [10.081, 4.673, 6.202], [7.403, 4.454, 7.922], [9.782, 0.604, 9.483], [3.707, 6.928, 2.786], [3.565, 3.428, 2.921]], "Te": [[3.576, 3.519, 9.424], [2.056, 0.855, 11.84], [8.946, 10.455, 1.446], [9.112, 6.853, 8.124], [9.994, 2.699, 2.623], [1.243, 8.422, 2.411], [9.13, 0.147, 4.798], [6.126, 10.817, 6.039], [4.821, 6.461, 0.094], [6.636, 2.86, 4.391], [0.405, 4.323, 9.271], [4.181, 0.282, 8.265], [2.276, 9.464, 11.169], [10.509, 4.786, 11.856], [9.318, 0.971, 11.248], [4.466, 1.084, 2.505], [10.835, 8.707, 11.582], [1.736, 3.63, 2.688], [10.118, 8.641, 4.421], [5.728, 1.425, 11.425], [2.776, 1.418, 5.551], [3.674, 5.884, 4.303]], "Ti": [[0.022, 8.295, 8.575], [9.013, 5.325, 5.053], [6.05, 4.665, 6.861], [6.701, 7.807, 5.835]]}}, "structure_relaxed_by_dft": {"cubic_cell_side_angstrom": 12.116, "positions_angstrom": {"Ba": [[9.321, 2.67, 7.732], [0.358, 5.93, 6.086], [4.929, 9.363, 2.779], [7.298, 4.646, 10.581], [6.464, 9.391, 10.738], [9.406, 10.401, 8.356], [2.193, 9.65, 6.085], [0.526, 12.016, 3.256], [3.727, 6.9, 8.526], [7.962, 6.757, 1.909], [0.387, 0.479, 8.348]], "O": [[8.374, 6.851, 6.353], [11.105, 10.54, 11.202], [3.196, 0.419, 3.771], [1.406, 0.201, 5.753], [5.456, 3.053, 5.897], [5.487, 11.956, 10.542], [5.121, 9.277, 5.774], [3.81, 8.765, 10.461], [1.862, 5.22, 3.99], [9.381, 3.964, 0.985], [1.04, 1.683, 10.639], [6.093, 5.263, 0.7], [3.598, 4.934, 10.643], [9.715, 0.203, 6.608], [1.391, 7.782, 7.66], [6.748, 7.553, 4.206], [4.68, 4.387, 8.15], [2.059, 4.628, 8.365], [2.266, 9.689, 3.404], [4.126, 12.034, 6.304], [9.007, 9.044, 0.143], [9.971, 6.676, 4.129], [7.92, 8.198, 8.661], [8.726, 1.546, 2.127], [5.488, 2.734, 10.14], [1.468, 1.71, 1.401], [1.085, 2.534, 4.061], [7.651, 9.611, 6.222], [9.369, 6.274, 11.718], [5.689, 6.514, 6.722], [10.475, 10.865, 4.324], [2.929, 7.048, 5.599], [9.668, 8.817, 2.62], [4.541, 11.641, 1.572], [5.886, 10.949, 7.939], [10.435, 8.268, 9.85], [0.166, 9.859, 1.617], [5.847, 8.005, 0.787], [11.741, 5.917, 8.765], [12.054, 8.522, 4.341], [3.647, 1.789, 11.674], [10.443, 1.47, 4.235], [7.322, 10.252, 2.026], [10.051, 3.854, 10.399], [5.727, 6.775, 10.507], [2.523, 8.694, 0.748], [10.578, 7.9, 7.354], [2.773, 1.559, 7.648], [8.342, 11.554, 11.811], [7.94, 1.957, 5.472], [11.884, 3.116, 8.051], [9.058, 4.017, 3.632], [2.93, 11.094, 8.694], [7.747, 1.886, 10.837], [5.833, 0.948, 3.933], [0.979, 8.353, 10.434], [7.216, 4.7, 5.252], [12.08, 10.021, 8.117], [10.106, 4.741, 6.247], [7.436, 4.466, 7.984], [9.788, 0.615, 9.544], [3.698, 7.012, 2.84], [3.544, 3.434, 2.931]], "Te": [[3.605, 3.529, 9.462], [2.026, 0.85, 11.949], [9.017, 10.505, 1.455], [9.156, 6.902, 8.161], [10.02, 2.746, 2.627], [1.234, 8.542, 2.375], [9.19, 0.154, 4.823], [6.175, 10.827, 6.073], [4.857, 6.527, 0.067], [6.67, 2.863, 4.443], [0.407, 4.316, 9.311], [4.207, 0.241, 8.286], [2.298, 9.53, 11.154], [10.538, 4.855, 11.895], [9.345, 0.986, 11.309], [4.511, 1.1, 2.544], [10.915, 8.759, 11.616], [1.724, 3.651, 2.729], [10.181, 8.696, 4.447], [5.728, 1.396, 11.484], [2.828, 1.393, 5.604], [3.673, 5.924, 4.32]], "Ti": [[0.017, 8.337, 8.611], [9.032, 5.366, 5.08], [6.093, 4.669, 6.908], [6.717, 7.832, 5.883]]}}, "run_times": ["melt and quench on the learned potential PET-MAD-S 1.6 (with VASP's single points, to correct its pressure), 6 runs (99 to 102 atoms): 8,649 to 14,675 s each on 4 vCPUs (AMD EPYC).", "r²SCAN+rVV10 relaxation in VASP, 6 runs (99 to 102 atoms): 919 to 5,905 s each on 16 vCPUs (AMD EPYC).", "r²SCAN response to a field in VASP, 4 runs (99 to 102 atoms): 1,152 to 5,127 s each on 16 vCPUs (AMD EPYC, Intel Xeon).", "r²SCAN+rVV10 force constants in VASP, 4 runs (99 to 102 atoms): 709 to 1,242 s each on 16 vCPUs (AMD EPYC).", "r²SCAN+rVV10 elastic constants in VASP, 6 runs (99 to 102 atoms): 1,298 to 2,225 s each on 16 vCPUs (AMD EPYC).", "HSE06 levels in VASP, 4 runs (99 to 102 atoms): 266 to 630 s each on 16 vCPUs (AMD EPYC).", "r²SCAN optical spectrum in VASP, 4 runs (99 to 102 atoms): 615 to 1,437 s each on 16 vCPUs (AMD EPYC, Intel Xeon)."]}